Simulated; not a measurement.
{"formula": "Ti2Pd2AlSb", "space_group": "I-42d", "property": "point defect", "of": {"defect": "Sn on Sb's site"}, "method": {"name": "r²SCAN supercell at one k-point, searched from several starting structures in PBEsol, corrected for its size, and set against HSE06's band edges", "program": "VASP 6.6.1, with our DFT code for the band edges and the permittivity, and pydefect 0.10.1 for the correction", "known_error": "Twenty-four acceptors' levels were 0.26 eV from measured ones on average, and mostly too deep; formation energies were 0.5 eV off for Schottky and Frenkel pairs, nearly all in halides, and a like calculation of neutral oxygen vacancies was 0.8 eV off."}, "notes": ["Charges from +1 to −1 were calculated, in a supercell of 60 atoms whose images lie 11.4 Å apart. There, at one mean-value k-point, away from Γ, VASP relaxed eight defect structures with PBEsol, and then, with r²SCAN, the best at each charge that the defect held. A relaxation stops, often at its first step in the second functional, once it is predicted to gain under 4 meV more in the first or 8 meV in the second, and that gain is counted. One that runs out of steps may have up to 50 meV left. The size correction (after Kumagai and Oba) uses a static permittivity of 27 to 28 by axis.", "This method can miss carriers that trap themselves on low-spin Co in its oxides, so it may miss one on Pd here, and a shallow level may in truth be deep.", "Only the nearest neighbours are listed, so longer bonds may be left out.", "The remaining notes are on the crystal's structure and ground state.", "In an intermetallic compound, boride, carbide or silicide of a transition metal, the gap in r²SCAN can be too wide as well as too narrow."], "caution": "Some of these results are doubtful; see the notes after them.", "structure": {"cell": {"a": 6.075, "c": 12.145}, "sites": [["Ti", "8c", 0, 0, 0.2448], ["Pd", "8d", 0.2383, 0.25, 0.125], ["Al", "4a", 0, 0, 0], ["Sb", "4b", 0, 0, 0.5]], "relaxed_in": "r²SCAN", "starting_structure": "a calculated one from the Open Quantum Materials Database"}, "values": {"host_band_gap_eV": 0.86, "stable_charges": [0, -1], "transition_levels": [{"charges": "0/-1", "above_valence_band_eV": 0.09, "below_conduction_band_eV": 0.78, "kind": "shallow acceptor"}], "formation_energy_with_fermi_level_at_valence_band_top_eV": {"0": 0.8, "-1": 0.89}, "formation_energy_with_fermi_level_in_mid_gap_eV": 0.46, "growth_for_these_energies": {"favours_the_defect": "most", "chemical_potentials_from_elements_at_0_K_eV": {"Sn": -0.66, "Sb": -0.69}, "in_equilibrium_with": ["the phases into which the crystal would decompose, in its place", "solid PdAl from the Materials Project", "solid Pd₂TiAl from the Materials Project", "solid Ti₁₀PdSb₅ (structure by analogy)", "solid Ti₃Pd₄Sb₄ from OQMD", "solid TiPdSn from the Materials Project"]}}, "ground_state": {"method": "r²SCAN", "program": "our DFT code", "energy_above_hull_meV_per_atom": 59, "magnetic_order": "none"}, "notes_on_the_results": {"notes": ["Aligned by the mean electrostatic potential, HSE06's valence-band top lies 0.18 eV below r²SCAN's, and its conduction-band bottom level with r²SCAN's, whose gap is 0.68 eV with the supercell's settings. These values leave out spin–orbit coupling, which narrows the ground state's gap by 0.03 eV. Unless it is said below, a deep level stays put while those edges move, so its depth changes by that edge's shift.", "The level (0/−1) is shallow: no deeper state of its hole was found by a search that began in PBEsol, and a hydrogen-like model with a calculated band mass of 4.8 free-electron masses binds it by roughly 0.086 eV.", "At a charge of −1, it has 4 Pd at 2.69 Å and 6 Ti at 3.02 to 3.08 Å, where Sb had 4 Pd at 2.67 Å and 6 Ti at 3.04 to 3.10 Å.", "These energies put the crystal 59 meV per atom above its competing phases of other formulas, so it is taken as level with them, which narrows the chemical potentials' range or fixes them.", "No growth is in equilibrium with so unstable a crystal. Its own atoms' chemical potentials are on average 0.06 eV higher than those that are used, and one element's may be many times that, which would shift the formation energies, but not the levels."]}, "run_times": {"this_property": ["Our DFT code, r²SCAN single point (12 atoms, 75 k-points): 6 s on 4 vCPUs (AMD EPYC).", "Our DFT code, HSE06 single point with band energies (12 atoms, 75 k-points, bands at 2 k-points): 3.9 min on 16 vCPUs (Intel Xeon).", "Our DFT code, r²SCAN single point with band energies (12 atoms, 75 k-points, bands at 4 k-points): 15 s on 4 vCPUs (Intel Xeon).", "Our DFT code, r²SCAN DFPT Γ-point phonons, permittivity and Born charges with their ground state (12 atoms, 200 k-points, further k-points of its own for the field's response): 2.5 min on 16 vCPUs (Intel Xeon).", "pydefect, finite-size charge corrections, 7 runs: 1 to 2 s each on 4 vCPUs (AMD EPYC), summing to 13 s.", "Its runs, timed or not, include those on the perfect crystal, and any on an element, but not those behind its hull of competing phases."]}}